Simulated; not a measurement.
{"formula": "Zn3BeTe4", "space_group": "P-43m", "property": "point defect", "of": {"defect": "Al on Be's site"}, "method": {"name": "r²SCAN+rVV10 supercell at one k-point, searched from several starting structures in PBEsol, corrected for its size, and set against HSE06's band edges", "program": "VASP 6.6.1, with our DFT code for the band edges and the permittivity, and pydefect 0.10.1 for the correction"}, "notes": ["Charges from +1 to −1 were calculated, in a supercell of 48 atoms whose images lie 10.3 Å apart. There, at one mean-value k-point, away from Γ, VASP relaxed eleven defect structures with PBEsol, and then, with r²SCAN+rVV10, the best at each charge that the defect held. A relaxation stops, often at its first step in the second functional, once it is predicted to gain under 4 meV more in the first or 8 meV in the second, and that gain is counted. One that runs out of steps may have up to 50 meV left. The size correction (after Kumagai and Oba) uses a static permittivity of 9.8.", "The remaining notes are on the crystal's structure and ground state.", "The gap in r²SCAN+rVV10 is typically 20 to 30% too narrow, by our tests.", "With spin–orbit coupling a gap in r²SCAN+rVV10 is usually too narrow, so it needn't be nearer the real one than the gap without."], "caution": "Some of these results are doubtful; see the notes after them.", "structure": {"cell": {"a": 5.972}, "sites": [["Zn", "3c", 0, 0.5, 0.5], ["Be", "1a", 0, 0, 0], ["Te", "4e", 0.2393, 0.2393, 0.2393]], "relaxed_in": "r²SCAN+rVV10", "starting_structure": "a calculated one, made by putting other elements into a structure from the Materials Project or the Crystallography Open Database and relaxing it with the learned potential PET-OMat"}, "values": {"host_band_gap_eV": 2.78, "stable_charges": [1, -1], "transition_levels": [{"charges": "+1/-1", "above_valence_band_eV": 2.27, "below_conduction_band_eV": 0.5}], "formation_energy_with_fermi_level_at_valence_band_top_eV": {"+1": -0.9, "0": 1.56, "-1": 3.65}, "formation_energy_with_fermi_level_in_mid_gap_eV": 0.49, "growth_for_these_energies": {"favours_the_defect": "most", "chemical_potentials_from_elements_at_0_K_eV": {"Al": -0.01, "Be": 0.0}, "in_equilibrium_with": ["the phases into which the crystal would decompose, in its place", "elemental Be", "solid BeTe from the Materials Project", "solid ZnTe from the Materials Project", "solid ZnAl₂Te₄ from the Materials Project"]}, "capture_of_a_carrier": {"charge_before": -1, "captures": "hole", "zero_phonon_line_eV": 2.1, "relaxation_energy_eV": 0.55, "mean_phonon_energy_meV": null, "huang_rhys_factor": null, "classical_barrier_to_nonradiative_capture_eV": null, "emission_peak_if_radiative_eV": 1.55, "emission_width_at_300_K_eV": 0.4}}, "ground_state": {"method": "r²SCAN+rVV10", "program": "our DFT code", "energy_above_hull_meV_per_atom": 12, "magnetic_order": "none"}, "notes_on_the_results": {"notes": ["Aligned by the mean electrostatic potential, HSE06's valence-band top lies 0.26 eV below r²SCAN+rVV10's, and its conduction-band bottom 0.24 eV above r²SCAN+rVV10's, whose gap is 2.28 eV with the supercell's settings. These values leave out spin–orbit coupling, which narrows the ground state's gap by 0.28 eV. Unless it is said below, a deep level stays put while those edges move, so its depth changes by that edge's shift.", "The level (+1/−1) takes more than one electron at once (negative U), and there the charge 0 lies 0.18 eV higher.", "At a charge of +1, it has 4 Te at 2.62 Å, where Be had 4 Te at 2.48 Å. At a charge of −1, it has 3 Te at 2.78 to 2.80 Å and 3 Zn at 2.87 to 2.92 Å, where Be had 4 Te at 2.48 Å (of which 1 Te is now 4.33 Å away), and lies 1.9 Å off the site.", "These energies put the crystal 12 meV per atom above its competing phases of other formulas, which is within the functional's error, so it is taken as level with them, which narrows the chemical potentials' range or fixes them.", "At a charge of −1 the defect can capture a hole from the valence-band top, which frees 2.10 eV. The atoms then rearrange, by 12.1 amu^½ Å in mass-weighted distance, and give 0.55 eV to phonons, so the emission peaks at 1.55 eV. Of that relaxation, 0.05 eV is the correction for the cell's size, mostly for the ions' polarisation beyond it. The motion and its forces are only those within the cell. An atom moves by 1.5 Å or more, so that distance is too long if a like site lies nearer. By the forces that set off that motion, the phonons' mean energy is 17 meV, and so the Huang–Rhys factor is 33. That makes the band 0.23 eV wide at half its height in the cold, and 0.40 eV at 300 K. The two states' parabolas cross 1.1 eV up, which is the classical barrier to capture without light. Any error in HSE06's gap passes into these energies. This capture is at the level (0/−1), 2.10 eV above the valence-band top and 0.68 eV below the conduction-band bottom. That isn't among the levels above, since the state at a charge of 0 misses being stable by 0.18 eV where it comes nearest. In that state, with one unpaired electron and 34% of the atoms' spin on one Al, it has 4 Te at 2.73 Å, where Be had 4 Te at 2.48 Å. One pair of parabolas doesn't describe so long a move, so the phonons' energy, the Huang–Rhys factor and the barrier can't be trusted. In our tests in GaN, this method's emission peaks were 0.15 to 0.9 eV too low.", "With the Fermi level less than 0.90 eV above the valence-band top its energy is below zero, so it would form until it had pushed the Fermi level back.", "Only the nearest neighbours are listed, so longer bonds may be left out. HSE06 often makes so wide a gap too narrow, by a few tenths of an eV or, in the widest, by over 2 eV, so levels may lie further from one edge or both than is given, and one just inside the true gap may be missed. The edges' error also passes into the formation energies of charged states, and of those with a shallow or localised carrier."], "on_the_method": {"known_error": "Twenty donors' levels were 0.15 eV from measured ones on average, but the seven deeper than 0.1 eV were 0.4 off and the worst 1.4; formation energies were 0.5 eV off for Schottky and Frenkel pairs, nearly all in halides, and a like calculation of neutral oxygen vacancies was 0.8 eV off."}}, "run_times": {"this_property": ["Our DFT code, r²SCAN single point, 2 runs (8 atoms): 6 s (54 k-points) and 8 s (256 k-points) on 4 vCPUs (AMD EPYC).", "Our DFT code, r²SCAN single point with band energies, 2 runs (8 atoms, 54 k-points): 5 s (bands at 4 k-points) and 8 s (bands at 19 k-points) on 4 vCPUs (AMD EPYC).", "Our DFT code, HSE06 single point (8 atoms, 54 k-points): 18 s on 16 vCPUs (AMD EPYC).", "Our DFT code, r²SCAN single point with band energies (8 atoms, 5×5×5 k-mesh, bands at 4 k-points): 9 s on 4 vCPUs (AMD EPYC).", "Our DFT code, r²SCAN DFPT Γ-point phonons, permittivity and Born charges with their ground state (8 atoms, 5×5×5 k-mesh, further k-points of its own for the field's response): 93 s on 4 vCPUs (Intel Xeon Platinum 8124M).", "pydefect, finite-size charge corrections, 14 runs: 2 to 3 s each on 4 vCPUs (Intel Xeon), summing to 29 s.", "Its runs, timed or not, include those on the perfect crystal, and any on an element, but not those behind its hull of competing phases."]}}